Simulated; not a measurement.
{"material": "amorphous As₁₅Se₈₅", "family": "selector and phase-change alloys", "design": {"base": "Se", "second": "As", "second_percent": 15, "third": null, "third_percent": 0, "fourth": null, "fourth_percent": 0}, "nominal_atomic_percent": {"As": 15.0, "Se": 85.0}, "method": "One cell of this glass, which learned potentials quenched from the melt and DFT then relaxed. One cell's values scatter about the glass's. The melts were cooled under a load, which was chosen to bring six trial glasses near their measured densities. So fast a quench leaves more disorder than a real glass has, and the composition may really crystallise or unmix. VASP then calculated the cells in r²SCAN+rVV10 at one k-point, without spin. A cell counts as relaxed if no force is over 0.15 eV/Å. A learned potential proposes how the ions follow a strain or a field, and directions in which it slides are pinned. That can leave one cell's modulus a fifth too high. The moduli are Voigt's averages, an upper bound. Neighbours are counted within 0.4 Å of the sum of their covalent radii but not across four-membered rings, and their means are over the atoms. The mean bond length averages each kind of bond's median. The formation energy is from the elements' crystals and molecules, whose runs had their own cutoff and k-meshes, with no correction. The electrons' responses are plain r²SCAN's. The spectrum is of independent electrons on a finer mesh, with the empty bands raised by HSE06's shift. Tauc's line is fitted where α is 100,000 to 400,000 per cm. The index is at 1550 nm, from that spectrum alone. The index leaves out the defects' absorption, below the Tauc gap or under 0.25 eV in r²SCAN. A nearly gapless cell's index can be a fifth from the others'.", "check_against_measurements": {"summary": "Against measurements on chalcogenide films and glasses, this method's mean error, and its root-mean-square error in a change, were: density 3% low and 4% (32 cases, and 1 with no value); Young's modulus 14% low and 20% (32 cases); index 7% high and 11% (18 cases); dielectric constant κ 4% high and 24% (8 cases, and 2 with no value); Tauc gap 22% low and 29% (27 cases). Over amorphous materials of all sorts, they were 1% high and 2% for 50 bond lengths, and 1% high and 13% for 53 coordination numbers. Between like materials the Tauc gap did no better than predicting no change. There were too few cases to judge dielectric constant κ. No formation energy or thermal conductivity was compared.", "properties": {"density": {"bar": "met", "least_change_taken_as_resolved": "10%"}, "Young's modulus": {"bar": "missed, with an error in a change of 20%, against a bar of 13% and 44% for predicting no change", "least_change_taken_as_resolved": "22%"}, "refractive index": {"bar": "missed, with an error in a change of 11%, against a bar of 3.5% and 22% for predicting no change", "least_change_taken_as_resolved": "13%"}, "mean bond length": {"bar": "missed, with an error in a change of 2.7% among films, against a bar of 2% and 22% for predicting no change", "least_change_taken_as_resolved": "4%"}, "mean coordination number": {"bar": "missed, with an error in a change of 13% (15% among films), against a bar of 10% and 69% for predicting no change", "least_change_taken_as_resolved": "17%"}}, "failed": {"Tauc gap, between like materials": "an error in a change of 29%, against a bar of 9% and 24% for predicting no change"}}, "atoms_in_the_cell": {"As": 14, "Se": 83}, "density_g_per_cm3": 4.201, "youngs_modulus_gpa": 9.726, "mean_coordination": 2.144, "mean_bond_length_angstrom": 2.383, "formation_energy_ev_per_atom": 0.062, "bulk_modulus_gpa": 8.794, "shear_modulus_gpa": 3.696, "failures": [], "structure_from_the_learned_potential": {"cubic_cell_side_angstrom": 14.379, "positions_angstrom": {"As": [[6.061, 7.972, 7.019], [5.023, 3.741, 1.559], [8.243, 8.548, 14.375], [9.838, 8.72, 11.392], [6.563, 12.845, 5.04], [7.735, 13.214, 12.084], [5.483, 1.36, 4.193], [13.186, 12.334, 14.358], [13.836, 3.346, 8.702], [1.473, 2.186, 2.586], [2.947, 2.906, 11.356], [2.74, 11.206, 4.656], [9.052, 1.319, 1.756], [10.301, 2.851, 13.445]], "Se": [[2.782, 8.288, 12.123], [8.527, 2.574, 11.874], [12.979, 5.769, 0.712], [2.613, 9.259, 7.511], [10.394, 3.252, 6.778], [10.319, 6.374, 11.769], [11.86, 2.866, 11.64], [4.606, 10.58, 3.239], [7.693, 13.682, 1.849], [4.058, 7.628, 8.432], [8.998, 2.603, 8.511], [3.212, 0.839, 13.857], [3.674, 6.185, 12.399], [3.79, 2.451, 5.578], [10.805, 0.649, 3.342], [7.6, 7.681, 8.698], [10.398, 0.56, 14.262], [4.366, 9.622, 10.935], [2.726, 3.755, 3.941], [0.434, 13.645, 1.191], [9.271, 13.187, 8.787], [6.849, 0.666, 6.051], [4.433, 11.406, 12.475], [11.435, 10.881, 3.239], [11.65, 4.622, 8.341], [11.902, 8.294, 8.353], [11.519, 12.126, 11.512], [5.783, 6.827, 0.246], [6.008, 0.192, 11.126], [0.414, 3.537, 6.542], [0.839, 1.618, 11.617], [6.158, 5.845, 5.832], [1.915, 5.247, 7.224], [3.17, 7.335, 2.561], [3.198, 13.461, 4.016], [7.664, 7.941, 12.104], [0.911, 5.745, 0.534], [13.735, 2.953, 3.393], [7.03, 1.814, 13.54], [14.011, 13.174, 4.282], [5.586, 6.872, 2.568], [13.933, 8.19, 3.093], [8.531, 12.554, 3.723], [12.682, 6.223, 3.019], [4.823, 1.311, 1.19], [1.753, 3.517, 0.46], [13.858, 2.956, 12.99], [6.553, 11.531, 13.42], [13.079, 1.114, 8.761], [7.943, 4.871, 8.814], [12.845, 13.81, 12.516], [5.951, 4.449, 7.684], [12.615, 6.457, 7.133], [10.198, 9.813, 13.493], [1.163, 11.827, 11.517], [12.389, 12.129, 9.365], [6.436, 4.274, 14.064], [8.603, 6.506, 2.879], [3.26, 2.209, 9.064], [5.186, 13.363, 9.22], [12.36, 1.712, 1.89], [1.416, 0.163, 5.094], [2.474, 13.105, 0.094], [2.901, 8.072, 4.989], [3.241, 9.56, 1.648], [12.651, 9.564, 1.71], [12.647, 6.109, 11.168], [7.216, 11.23, 6.671], [8.362, 8.689, 3.757], [2.312, 5.08, 10.673], [3.787, 11.239, 6.86], [11.926, 0.536, 6.738], [6.69, 3.256, 3.301], [10.436, 9.31, 4.672], [13.232, 8.216, 10.339], [0.219, 10.637, 13.333], [9.499, 11.607, 7.076], [12.901, 12.795, 6.307], [9.546, 6.624, 0.705], [0.184, 11.055, 9.561], [8.111, 11.691, 10.265], [1.02, 6.91, 5.76], [3.023, 14.245, 9.277]]}}, "structure_relaxed_by_dft": {"cubic_cell_side_angstrom": 14.431, "positions_angstrom": {"As": [[5.774, 8.08, 7.041], [5.089, 3.533, 1.444], [8.368, 9.092, 0.029], [10.008, 8.874, 11.473], [7.11, 12.748, 4.466], [7.714, 13.528, 12.044], [5.907, 1.223, 4.018], [13.666, 11.639, 0.232], [13.299, 3.375, 8.809], [1.887, 2.021, 2.736], [2.631, 2.527, 10.678], [2.669, 10.567, 4.426], [9.742, 1.113, 2.018], [10.468, 3.428, 13.603]], "Se": [[3.107, 8.383, 11.961], [8.783, 3.06, 11.907], [13.059, 5.615, 0.736], [2.244, 8.735, 7.65], [10.021, 4.306, 6.741], [10.411, 6.546, 11.822], [12.018, 3.198, 11.771], [4.857, 10.152, 3.458], [8.41, 13.583, 1.426], [3.821, 7.167, 8.471], [8.894, 3.197, 8.474], [3.288, 0.771, 13.805], [4.242, 6.441, 12.554], [4.345, 2.193, 5.649], [11.679, 14.402, 2.971], [7.323, 8.51, 8.611], [10.626, 1.13, 14.208], [4.637, 9.729, 10.738], [3.142, 3.57, 4.18], [0.725, 13.184, 1.449], [8.892, 13.397, 8.831], [7.77, 0.482, 5.347], [4.484, 11.693, 12.014], [11.02, 9.937, 5.158], [11.476, 5.247, 8.421], [12.318, 8.686, 8.328], [11.585, 12.381, 11.687], [5.416, 6.983, 0.107], [6.239, 0.577, 10.723], [0.046, 3.59, 6.816], [0.694, 1.394, 11.721], [6.099, 5.767, 6.127], [1.927, 5.085, 7.812], [2.422, 8.433, 1.526], [3.652, 13.171, 5.09], [7.763, 8.34, 12.201], [0.964, 5.572, 0.911], [14.222, 2.731, 3.66], [7.25, 2.04, 13.377], [0.038, 13.153, 4.654], [3.936, 6.616, 1.887], [13.463, 8.101, 3.385], [9.022, 12.108, 3.135], [12.383, 6.066, 2.963], [5.103, 1.13, 0.882], [1.853, 3.391, 0.654], [14.083, 3.011, 13.037], [6.335, 12.069, 13.418], [11.86, 1.501, 8.43], [7.458, 4.826, 9.374], [12.986, 13.43, 13.296], [5.543, 4.592, 8.078], [13.048, 6.725, 7.356], [10.494, 9.895, 13.659], [1.34, 11.847, 11.501], [12.732, 12.904, 9.725], [6.411, 4.215, 13.953], [7.931, 6.553, 2.667], [2.279, 1.394, 8.579], [5.516, 13.884, 8.78], [12.815, 1.862, 1.994], [1.797, 0.173, 5.355], [2.73, 13.083, 0.225], [2.74, 8.054, 5.354], [3.942, 10.179, 1.28], [11.879, 9.815, 2.969], [12.746, 6.35, 11.189], [7.378, 11.237, 6.326], [7.857, 8.302, 4.245], [1.664, 4.704, 10.105], [3.25, 11.303, 6.606], [11.759, 0.834, 6.167], [6.912, 3.167, 3.024], [9.831, 7.969, 5.504], [13.298, 8.524, 10.554], [0.669, 10.358, 13.192], [9.479, 11.896, 7.167], [12.939, 13.196, 6.401], [9.492, 7.241, 1.066], [0.06, 11.316, 9.612], [8.104, 11.817, 10.447], [1.315, 6.424, 4.686], [3.211, 13.754, 9.202]]}}, "run_times": ["melt and quench on a learned NEP in LAMMPS, and an anneal on PET-MAD-S 1.6, 6 runs (97 to 104 atoms): 1,204 to 1,618 s each on 4 vCPUs (AMD EPYC).", "r²SCAN+rVV10 relaxation in VASP, 6 runs (97 to 104 atoms): 573 to 2,316 s each on 16 vCPUs (AMD EPYC).", "r²SCAN response to a field in VASP, with no result, 2 runs: 83 to 84 s each on 16 vCPUs (AMD EPYC, Intel Xeon).", "r²SCAN+rVV10 elastic constants in VASP, 6 runs (97 to 104 atoms): 740 to 921 s each on 16 vCPUs (AMD EPYC, Intel Xeon).", "HSE06 levels in VASP, 4 runs (97 to 104 atoms): 124 to 238 s each on 16 vCPUs (AMD EPYC, Intel Xeon).", "r²SCAN optical spectrum in VASP, 4 runs (97 to 104 atoms): 378 to 838 s each on 16 vCPUs (AMD EPYC, Intel Xeon).", "r²SCAN response to a field in VASP, 2 runs (97 to 104 atoms): 2,068 to 2,626 s each on 16 vCPUs (AMD EPYC).", "r²SCAN+rVV10 force constants in VASP, 2 runs (97 to 104 atoms): 512 to 602 s each on 16 vCPUs (AMD EPYC)."]}